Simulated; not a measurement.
{"formula": "LaCuSiN", "space_group": "P4/nmm", "property": "electric field gradients and quadrupole couplings", "method": {"name": "r²SCAN", "program": "dft", "known_error": "In our tests on 74 crystals, 83 quadrupole couplings of various elements lay typically 10% from the measured ones, and within 25% four times in five, though small ones can be far off."}, "notes": ["The gradients are for atoms at rest. Vzz is the tensor's principal value of largest size. A coupling is the size of eQVzz/h, for the isotope's tabulated quadrupole moment Q (Stone, IAEA, INDC(NDS)-0833, 2021)."], "caution": "Some of these results are doubtful; see the notes after them.", "structure": {"origin_choice": 2, "cell": {"a": 3.878, "c": 8.399}, "sites": [["La", "2c", 0.25, 0.25, 0.3397], ["Cu", "2a", 0.75, 0.25, 0], ["Si", "2c", 0.25, 0.25, 0.8423], ["N", "2c", 0.25, 0.25, 0.6325]], "relaxed_in": "r²SCAN", "starting_structure": "a calculated one from the Alexandria database"}, "values": {"sites": {"La": {"Vzz_1e21_V_per_m2": -6.65, "asymmetry": 0.0, "isotope": "139La", "quadrupole_coupling_size_MHz": 33.1, "highest_NQR_line_MHz": 7.09}, "Cu": {"Vzz_1e21_V_per_m2": -2.5, "asymmetry": 0.0, "Vzz_axis": "along c", "isotope": "63Cu", "quadrupole_coupling_size_MHz": 13.3, "highest_NQR_line_MHz": 6.66}, "Si": {"Vzz_1e21_V_per_m2": -1.3, "asymmetry": 0.0}, "N": {"Vzz_1e21_V_per_m2": 0.08, "asymmetry": 0.0, "isotope": "14N", "quadrupole_coupling_size_MHz": 0.039, "highest_NQR_line_MHz": 0.029}}}, "ground_state": {"method": "r²SCAN", "program": "dft", "energy_above_hull_meV_per_atom": 1, "magnetic_order": "none"}, "notes_on_the_results": {"notes": ["By Löwdin's projections, Cu's d orbitals hold 9.67 electrons, and dxy + dx²−y² − (dxz + dyz)/2 − dz² is +0.03, with z along the axis of Vzz. These counts move charge from anions to cations, so they compare only between sites with like neighbours, and to about 0.03 electron. A positive imbalance makes Vzz more positive, but uneven p orbitals, which aren't counted, often outweigh it.", "At La, Si and N, a coarser mesh of k-points may change the gradient by up to a quarter, or by 0.04 × 10²¹ V/m² where it is small."]}, "run_times": {"this_property": ["r²SCAN single point with electric field gradients (8 atoms, 3,150 k-points): 17 s on 16 vCPUs (AMD EPYC).", "r²SCAN single point with electric field gradients (8 atoms, 1,440 k-points): 24 s on 4 vCPUs (AMD EPYC).", "r²SCAN single point (8 atoms, 648 k-points): 19 s on 4 vCPUs (AMD EPYC).", "Together these used 7.4 vCPU-minutes."]}}